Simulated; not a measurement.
{"formula": "ThTi2O6", "space_group": "C2/c", "property": "surface energy and band edges", "of": {"face": "(1 1 0)", "termination": "O, with O at 0.14 Å and ThTiO at 0.58 Å beneath it as cut"}, "method": {"name": "r²SCAN on a slab, with HSE06 for the band edges that are marked so", "program": "dft", "known_error": "In our tests on ten faces, ionisation energies were on average 0.4 eV off in HSE06 and 0.8 in r²SCAN, and up to 1.1 and 1.7 too low (MgO), and seven faces' affinities 0.3 and 0.4 eV off on average, and up to 0.9 and 1.2; the surface energy is untested."}, "notes": ["The cut breaks 11.8 Th–O (2.36 to 2.66 Å) and 5.9 Ti–O (2.02 Å) bonds per nm², for the two new faces together.", "The slab is bare and stoichiometric. A learned potential (PET-OMat) chose its cut and starting positions, from which r²SCAN relaxed it, with its middle held. A reconstruction may have been missed.", "The values leave out spin–orbit coupling.", "The remaining notes are on the crystal's structure and ground state.", "In a wide-gap oxide of Ti, V, Nb, Ta, Mo or W, the gap in r²SCAN is typically 0 to 15% below the measured edge of absorption, by our tests."], "values": {"surface_energy_J_per_m2": 0.95, "ionisation_energy_eV": 6.81, "electron_affinity_eV": 3.14, "ionisation_energy_hse06_eV": 7.55, "electron_affinity_hse06_eV": 2.64, "gap_at_face_eV": 3.66, "tensile_surface_stress_averaged_over_directions_N_per_m": 1.2, "outer_atoms_move_out_from_slab_middle_A": {"O": 0.02}}, "structure": {"cell": {"a": 10.824, "b": 8.594, "c": 5.199, "beta": 115.1}, "sites": [["Th", "4e", 0, 0.1904, 0.25], ["Ti", "8f", 0.2308, 0.4182, 0.9409], ["O", "8f", 0.1369, 0.0413, 0.6524], ["O", "8f", 0.1406, 0.2577, 0.0317], ["O", "8f", 0.1395, 0.411, 0.5326]], "relaxed_in": "r²SCAN", "starting_structure": "a measured one from the Crystallography Open Database", "slab": {"atoms": 54, "thickness_A": 19.4, "surface_cell": {"a": 5.2, "b": 6.91, "gamma": 70.6}}}, "ground_state": {"method": "r²SCAN", "program": "dft", "energy_above_hull_meV_per_atom": 2, "magnetic_order": "none"}, "notes_on_the_results": {"notes": ["Another cut of this face gives 0.93 J/m²."]}, "run_times": {"this_property": ["The learned potential PET-OMat, first guess at the structure, which DFT may not use (18 atoms): 10 s on 4 vCPUs (AMD EPYC).", "The learned potential PET-OMat, screening and relaxations of candidate slabs, 3 runs (at most 128 atoms): from 81 s (1 face) to 6.8 min (14 faces) on 16 vCPUs, summing to 9.8 min.", "r²SCAN relaxation in a fixed cell, 8 runs (cell with vacuum): from 28 s (36 atoms, 12 k-points, 7 steps) to 80 s (108 atoms, 6 k-points, 8 steps) on 16 vCPUs (AMD EPYC), summing to 6.6 min.", "r²SCAN single point, 10 runs (cell with vacuum): from 12 s (36 atoms, 12 k-points) to 51 s (108 atoms, 6 k-points) on 16 vCPUs, summing to 4.3 min.", "r²SCAN single point, 5 runs: from 14 s (18 atoms, 48 k-points) to 25 s (36 atoms, 6 k-points, cell with vacuum) on 4 vCPUs (AMD EPYC), summing to 93 s.", "r²SCAN single point with band energies, 4 runs (cell with vacuum): from 42 s (54 atoms, 12 k-points, bands at 29 k-points) to 89 s (108 atoms, 6 k-points, bands at 17 k-points) on 16 vCPUs, summing to 3.9 min.", "r²SCAN single point with band energies, 2 runs (18 atoms, bands at 1 k-point): 10 s (30 k-points) and 10 s (36 k-points) on 4 vCPUs (AMD EPYC).", "HSE06 single point with band energies (18 atoms, 30 k-points, bands at 7 k-points): 18 s on 16 vCPUs (AMD EPYC).", "HSE06 single point, 4 runs (cell with vacuum): from 29 s (36 atoms, 6 k-points) to 1.7 min (72 atoms, 4 k-points) on 16 vCPUs (AMD EPYC), summing to 4.3 min.", "Together these used 7.9 vCPU-hours.", "These runs were for 4 cuts of its faces together."]}}